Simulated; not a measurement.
{"formula": "Na3Ag(CO3)2", "space_group": "C2/m", "property": "refractive index and optical absorption", "method": {"name": "r²SCAN by independent particles, moved to HSE06's gap, without excitons, local fields, phonons or spin–orbit coupling", "program": "dft", "known_error": "In our tests on 54 crystals with direct gaps over 1.2 eV, it missed the refractive index measured below the gap by 3% on average, while Abbe numbers were about a quarter too high, and absorption near the edge was often only half the measured."}, "notes": ["Local fields, which are strong in a molecule or a molecular ion, would lower the index most along its bonds, and can halve the birefringence, though they hardly changed a carbonate's.", "The remaining notes are on the crystal's structure and ground state.", "r²SCAN puts Cu's and Ag's filled d levels too high, so such a compound's gap is typically 0.8 to 1.5 eV too narrow, and can close."], "values": {"refractive_index_at_long_wavelengths": 1.62, "electronic_permittivity": 2.63, "refractive_index_at_589_nm": 1.64, "refractive_index_at_589_nm_by_polarisation": {"at 42° from c": 1.53, "at 25° from a": 1.68, "along b": 1.71}, "birefringence_at_long_wavelengths": 0.167, "birefringence_at_589_nm": 0.179, "abbe_number": 51, "onset_of_direct_absorption_at_1_per_μm_eV": 5.8, "onset_above_band_gap_eV": 1.78, "onset_of_direct_absorption_at_10_per_μm_eV": 6.3, "direct_absorption_at_589_nm_per_μm": 0, "efficiency_of_an_ideal_solar_cell_0.5_μm_thick_by_direct_absorption_percent": 0.0}, "structure": {"cell": {"a": 9.034, "b": 5.29, "c": 6.153, "beta": 106.85}, "sites": [["Na", "2a", 0, 0, 0], ["Na", "4i", 0.3307, 0, 0.7555], ["Ag", "2c", 0, 0, 0.5], ["C", "4i", 0.3463, 0, 0.2399], ["O", "4i", 0.2319, 0, 0.3236], ["O", "8j", 0.0951, 0.2906, 0.8053]], "relaxed_in": "r²SCAN", "starting_structure": "a calculated one, made by putting other elements into a structure from the Materials Project or the Crystallography Open Database and relaxing it with the learned potential PET-OMat"}, "ground_state": {"method": "r²SCAN", "program": "dft", "energy_above_hull_meV_per_atom": 49, "magnetic_order": "none"}, "notes_on_the_results": {"notes": ["Every transition is moved up by 1.25 eV, which makes the least direct gap 4.03 eV, as in HSE06. That is also its band gap, to within 0.02 eV.", "The transition across r²SCAN's least direct gap, at Γ, is forbidden or nearly so: its Kane energy 2|p|²/m is under 0.01 eV. The first transition at that point whose mean Kane energy is 1 eV or more lies 2.78 eV higher.", "Direct absorption that is under 1 per μm, but can still matter in a thick piece, begins at the least direct gap of 4.03 eV.", "Some polarisation reaches 1 per μm at 5.72 eV, and at 6.45 eV all of them do, a spread of 0.73 eV. The first polarisation lies along b and the last at 36° from c, 90° apart.", "Up to 11 eV, the mean ε₂, smoothed by 0.1 eV, has a peak of 3.5 at 9.6 eV.", "The onsets share the error of HSE06's gap. In our tests on crystals other than halides to which it gave 4 to 6 eV, HSE06 missed 14 measured band gaps by 0.4 eV on average, nearly always too narrow, and 28 edges of absorption by as much, either way."]}, "run_times": {"this_property": ["HSE06 single point with band energies (12 atoms, 75 k-points, bands at 3 k-points): 16 s on 16 vCPUs (Intel Xeon).", "r²SCAN single point with independent-particle optics (12 atoms, 135 k-points, 78 bands, k·p interpolation between the k-points): 51 s on 4 vCPUs (Intel Xeon).", "r²SCAN single point with independent-particle optics (12 atoms, 135 k-points, 1 k-point for the optics, 19 empty bands): 19 s on 4 vCPUs (Intel Xeon).", "Together these used 8.9 vCPU-minutes."]}}